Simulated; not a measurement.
{"formula": "MnSi", "space_group": "P2_13", "property": "the band gap in LAK, TASK, mTASK or HLE17, semilocal stand-ins for a hybrid", "method": {"name": "a meta-GGA made for gaps, starting from the crystal as relaxed in r²SCAN", "program": "VASP 6.6.1", "settings": {"functional": "mTASK"}, "run_in": "mTASK", "in_general": "Each meta-GGA is self-consistent on the ground state's structure and magnetic order, without spin–orbit coupling. In our tests against measured gaps, mean errors for s–p semiconductors and wide-gap insulators were: TASK +0.1 and −0.5 eV, mTASK +0.4 and +0.5, LAK −0.2 and −2.4, HLE17 −0.3 and −1.7, and r²SCAN −0.6 and −2.5. All were low for oxides with empty d shells, and TASK averaged −0.7 in oxides and fluorides. VASP gives the levels, and our own scripts find the band edges. Any check in GPAW calls Libxc through a wrapper of our own for LAK and HLE17, and makes some of its PAW files afresh."}, "values": {"band_gap_in_mTASK_in_eV": 0, "excess_of_the_least_direct_gap_over_the_band_gap_in_mTASK_in_eV": null}, "structure": {"cell": {"a": 4.556}, "sites": [["Mn", "4a", 0.1109, 0.1109, 0.1109], ["Si", "4a", 0.4047, 0.4047, 0.4047]], "relaxed_in": "r²SCAN", "starting_structure": "a measured one from the Crystallography Open Database"}, "notes_on_the_results": {"notes": ["Band gap in mTASK, by VASP, on the structure and in the magnetic order that r²SCAN gave: none, so it is a metal. It keeps the ground state's symmetry and order of moments, so a gapped state with the orbitals or the charges ordered otherwise would be missed.", "Band gap in r²SCAN itself, by our DFT code in the ground state: none, so it is a metal.", "Moments within atomic spheres in mTASK: Mn 2.64 μB (r²SCAN has 2.19), Si 0.22 μB (r²SCAN has 0.13)."]}, "run_times": {"this_calculation": ["VASP, mTASK ground state and band-edge search, including its r²SCAN start (8 atoms, 250 k-points, spin-polarised): 6.5 min on 16 vCPUs (AMD EPYC)."]}}